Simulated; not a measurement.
{"conductor": "PtSi (MnP type)", "space_group": "Pnma (62)", "shape": "a free-standing wire along [010]", "atoms_in_the_bare_cut's_repeat": "Pt17Si17", "nominal_diameter_nm_at_r²SCAN's_lattice": 1.35, "series": ["The wires of PtSi (MnP type) along [010]", "Conductors' bare wires of about 1.25 nm in diameter"], "about": "The ballistic conductance counts the channels that are open along the current, with the atoms at rest. It's the most that this perfect periodic structure could pass, with ideal contacts, and isn't a resistivity: a real line conducts far less once it's longer than a mean free path, and roughness can scatter its surface's states most.", "method": "Plane-wave PAW DFT in VASP, in r²SCAN, PBEsol, RPBE and PBEsol+SOC, at 450 eV, with the datasets Si and Pt, about 11 Å of vacuum and no dipole correction. The structure is r²SCAN's, and in PBEsol and RPBE it's scaled evenly to that method's own bulk volume, without being relaxed again. PBEsol+SOC adds spin–orbit coupling to PBEsol's converged potential, without further self-consistency. The self-consistent run, which gives the work function, has a Gaussian smearing of 0.06 eV, and k-points that span 60 Å or more. In its fixed potential we took the bands and their slopes at 54 k-points in r²SCAN, on a mesh that is 3 times as fine near the Fermi level. Our own script then continued each level linearly across its cell of that mesh, found the chemical potential at 300 K, and averaged the number of open channels over the electrons' energies. The bulk's values are calculated likewise, along the same direction. The nominal diameter and cross-section are those of a cylinder that holds the conductor's atoms at the bulk's mean volume for an atom. The excess energy is at 0 K, over as much of the bulk crystal as its atoms make. 1 fΩ m² is 10⁻¹⁵ Ω m², and one quantum is 77.5 µS.", "structure_found_by": "Of the round cuts of about this diameter through the crystal, we took the one that breaks the fewest bonds for its girth and keeps near the formula, by a count of bonds and not by DFT. It keeps r²SCAN's bulk lattice along its axis, in the shortest repeat. PBEsol relaxed all its atoms, both as cut and from a shaken start with no symmetry. The shaken one ended no lower, to within 10 meV, so r²SCAN then relaxed the other. Longer repeats and other packings weren't searched, so it needn't be the lowest form, and a real wire might reconstruct or break up. r²SCAN's relaxation has 0.1 eV of smearing, and k-points that span 80 Å or more. With those it also tried a start with parallel moments and one with mixed signs. No moment of 0.1 μB stayed that lowers the cell by 3 meV, so the final runs start with no spin.", "tests": "Our sums gave free electrons' exact conductance within 1% in one, two and three dimensions, but they can miscount at a node or a small gap, usually upwards, unless the mesh there is very fine. Several metals' bulk conductances are within about 1% of those that a second code, our DFT code, gave by another method, and CoSi's and CuAl2's within 3%. A finer mesh moved most tested bulks' by at most about 1%. In six wires, of Cu, Ru, Mo, NiAl, CoSi and NbAs, a cutoff of 600 eV, 5 Å more vacuum or denser k-points in the self-consistent run moved r²SCAN's conductance by at most 1.3%, its excess energy by 0.2% and its work function by 0.09 eV (2%). Two other settings matter more. ", "lab_check": "The conductance hasn't been checked against measurements. The work functions missed our check, on 24 clean faces of ten elements, in films of 1.5 nm or more, against Derry, Kern and Worth's recommended values (as arXiv:1902.07811 quotes them). On average r²SCAN's were 0.28 eV (5.9%) off, PBEsol's 0.20 eV (4.2%) and RPBE's 0.41 eV (8.7%), mostly too low, where our mark was 5%. Their changes between faces were 38 to 43% off, against a mark of 35%, though about 89% had the right sign.", "results": {"r²SCAN": {"ballistic_conductance_along": {"[010]": {"in_quanta_of_2e2_over_h": 8.98, "per_area_of_the_cross_section_per_fOhm_m2": 0.49, "the_bulk's_per_fOhm_m2": 0.429, "over_the_bulk's": 1.14, "quanta_with_the_chemical_potential_shifted_by_eV": {"-0.2": 8.48, "-0.1": 9.35, "+0.1": 7.55, "+0.2": 7.29}, "conductivity_over_the_bulk's_if_all_states_had_one_lifetime": 0.738}}, "density_of_states_at_the_chemical_potential_per_eV_and_atom_of_the_conductor": 0.48, "the_bulk's_density_of_states": 0.222, "work_function_eV": 4.87, "excess_energy_eV_per_atom": 0.482, "excess_energy_per_nominal_surface_J_m2": 1.72}, "PBEsol": {"lengths_scaled_by": 0.9954, "ballistic_conductance_along": {"[010]": {"in_quanta_of_2e2_over_h": 9.12, "per_area_of_the_cross_section_per_fOhm_m2": 0.502, "the_bulk's_per_fOhm_m2": 0.434, "over_the_bulk's": 1.16, "quanta_with_the_chemical_potential_shifted_by_eV": {"-0.2": 8.43, "-0.1": 9.59, "+0.1": 7.64, "+0.2": 7.4}, "conductivity_over_the_bulk's_if_all_states_had_one_lifetime": 0.742}}, "density_of_states_at_the_chemical_potential_per_eV_and_atom_of_the_conductor": 0.502, "the_bulk's_density_of_states": 0.233, "work_function_eV": 4.87, "excess_energy_eV_per_atom": 0.523, "excess_energy_per_nominal_surface_J_m2": 1.88}, "RPBE": {"lengths_scaled_by": 1.0107, "ballistic_conductance_along": {"[010]": {"in_quanta_of_2e2_over_h": 9.21, "per_area_of_the_cross_section_per_fOhm_m2": 0.492, "the_bulk's_per_fOhm_m2": 0.425, "over_the_bulk's": 1.16, "quanta_with_the_chemical_potential_shifted_by_eV": {"-0.2": 8.39, "-0.1": 9.57, "+0.1": 8.06, "+0.2": 7.42}, "conductivity_over_the_bulk's_if_all_states_had_one_lifetime": 0.772}}, "density_of_states_at_the_chemical_potential_per_eV_and_atom_of_the_conductor": 0.489, "the_bulk's_density_of_states": 0.243, "work_function_eV": 4.69, "excess_energy_eV_per_atom": 0.385, "excess_energy_per_nominal_surface_J_m2": 1.34}, "PBEsol+SOC": {"lengths_scaled_by": 0.9954, "ballistic_conductance_along": {"[010]": {"in_quanta_of_2e2_over_h": 8.32, "per_area_of_the_cross_section_per_fOhm_m2": 0.458, "the_bulk's_per_fOhm_m2": 0.407, "over_the_bulk's": 1.13, "quanta_with_the_chemical_potential_shifted_by_eV": {"-0.2": 8.28, "-0.1": 8.68, "+0.1": 7.48, "+0.2": 7.44}, "conductivity_over_the_bulk's_if_all_states_had_one_lifetime": 0.706}}, "density_of_states_at_the_chemical_potential_per_eV_and_atom_of_the_conductor": 0.464, "the_bulk's_density_of_states": 0.242}}, "agreement_on_the_conductance_per_area": {"[010]": {"range_across_methods_as_percent_of_their_mean": 9, "it_is": "above the bulk's in every method"}}, "inside_the_wire": {"about": "In r²SCAN. The shares of the conductance along [010] weigh each state by its projections on the atoms' spheres, which favour d orbitals.", "a_bond_joins_atoms_of_the_ideal_cut_within_A": 2.9, "percent_of_the_bulk's_bonds_lost": 19, "mean_change_in_a_bond's_length_percent": -0.0, "widest_distance_across_between_nuclei_A": 12.4, "percent_of_atoms_that_lost_a_bond": 56, "percent_of_the_conductance_on_those": 68}, "structure_in_r²SCAN": {"repeat_A": [[3.6133, 0.0, 0.0]], "currents'_directions": {"[010]": [1.0, 0.0, 0.0]}, "atoms_A": [["Si", 0.903, 6.196, 10.881], ["Pt", 2.71, 5.327, 9.502], ["Si", 2.71, 4.154, 11.851], ["Pt", 2.71, 8.077, 10.243], ["Si", 0.903, 3.497, 8.729], ["Si", 2.71, 7.151, 7.971], ["Pt", 0.903, 5.064, 13.141], ["Pt", 0.903, 7.897, 12.506], ["Pt", 0.903, 5.315, 7.142], ["Pt", 2.71, 2.617, 10.01], ["Si", 0.903, 9.21, 8.979], ["Si", 2.71, 7.271, 13.876], ["Pt", 0.903, 2.232, 12.287], ["Si", 2.71, 9.946, 11.731], ["Pt", 0.903, 8.049, 6.72], ["Si", 2.71, 4.252, 5.799], ["Si", 2.71, 1.433, 7.681], ["Si", 0.903, 3.838, 15.248], ["Pt", 0.903, 2.486, 6.579], ["Si", 0.903, 0.621, 10.57], ["Pt", 2.71, 5.518, 15.467], ["Pt", 2.71, 11.023, 9.507], ["Si", 0.903, 6.419, 4.876], ["Si", 2.71, 1.596, 13.668], ["Si", 0.903, 9.592, 15.033], ["Pt", 0.903, 10.725, 12.944], ["Pt", 0.903, 10.761, 7.212], ["Si", 2.71, 10.03, 5.893], ["Pt", 2.71, -0.164, 9.359], ["Si", 0.903, 11.857, 10.806], ["Pt", 2.71, 8.361, 15.958], ["Si", 0.903, 6.602, 16.685], ["Pt", 2.71, 7.932, 4.635], ["Pt", 2.71, 2.518, 15.738]]}, "run_times": ["r²SCAN relaxation of a bulk crystal, in VASP, 2 runs (8 atoms): 146 to 396 s each on 16 vCPUs (AMD EPYC).", "r²SCAN bands of a bulk crystal, in VASP (8 atoms): 696 s on 32 vCPUs (AMD EPYC).", "PBEsol relaxation of a bulk crystal, in VASP, 2 runs (8 atoms): 35 to 185 s each on 16 vCPUs (Intel Xeon).", "PBEsol bands of a bulk crystal, in VASP (8 atoms): 383 s on 32 vCPUs (Intel Xeon).", "RPBE relaxation of a bulk crystal, in VASP, 2 runs (8 atoms): 37 to 181 s each on 16 vCPUs (AMD EPYC, Intel Xeon).", "RPBE bands of a bulk crystal, in VASP (8 atoms): 431 s on 32 vCPUs (AMD EPYC).", "PBEsol bands with spin–orbit coupling of a bulk crystal, in VASP (8 atoms): 1,578 s on 32 vCPUs (AMD EPYC).", "PBEsol relaxation of a wire, in VASP, 2 runs (34 atoms): 2,141 to 2,387 s each on 32 vCPUs (AMD EPYC).", "r²SCAN relaxation of a wire, in VASP (34 atoms): 5,345 s on 32 vCPUs (AMD EPYC).", "r²SCAN single point of a wire, in VASP, 2 runs (34 atoms): 1,647 to 2,982 s each on 32 vCPUs (Intel Xeon).", "r²SCAN bands of a wire, in VASP (34 atoms): 2,804 s on 32 vCPUs (AMD EPYC).", "r²SCAN single point of a bulk crystal, in VASP (8 atoms): 244 s on 16 vCPUs (Intel Xeon).", "PBEsol bands of a wire, in VASP (34 atoms): 1,233 s on 32 vCPUs (AMD EPYC).", "PBEsol single point of a bulk crystal, in VASP (8 atoms): 81 s on 16 vCPUs (AMD EPYC).", "RPBE bands of a wire, in VASP (34 atoms): 1,533 s on 32 vCPUs (AMD EPYC).", "RPBE single point of a bulk crystal, in VASP (8 atoms): 89 s on 16 vCPUs (AMD EPYC).", "PBEsol bands with spin–orbit coupling of a wire, in VASP (34 atoms): 9,278 s on 32 vCPUs (Intel Xeon)."]}